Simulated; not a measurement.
{"formula": "Cu3TaTe4", "space_group": "P-43m", "property": "point defect", "of": {"defect": "Ta on Cu's site"}, "method": {"name": "DD-RSH-CAM supercell at one k-point, with the atoms held where r²SCAN+rVV10 left them after a search in PBEsol, and corrected for its size", "program": "VASP 6.6.1, with our DFT code for the band gap and the permittivities, and pydefect 0.10.1 for the correction", "known_error": "This sort of defect wasn't checked systematically, but donors' levels deeper than 0.1 eV were 0.4 eV from measured ones on average, and anion vacancies' 0.2 eV."}, "notes": ["Charges from +4 to −2 were calculated, in a supercell of 48 atoms whose images lie 10.2 Å apart. There, at one mean-value k-point, away from Γ, VASP relaxed 25 defect structures with PBEsol, and then, with r²SCAN+rVV10, the best at each charge that the defect held. A relaxation stops, often at its first step in the second functional, once it is predicted to gain under 4 meV more in the first or 8 meV in the second, and that gain is counted. One that runs out of steps may have up to 50 meV left. The size correction (after Kumagai and Oba) uses a static permittivity of 9.2.", "Where Ta has a partly filled d or f shell, its levels are less sure, since its structures and spins come from semilocal functionals, and a hybrid too can misplace such a shell.", "Only the nearest neighbours are listed, so longer bonds may be left out.", "The remaining notes are on the crystal's structure and ground state.", "r²SCAN+rVV10 puts Cu's and Ag's filled d levels too high, so such a compound's gap is typically 0.6 to 1.1 eV too narrow, and can close."], "caution": "Some of these results are doubtful; see the notes after them.", "structure": {"cell": {"a": 5.903}, "sites": [["Cu", "3c", 0, 0.5, 0.5], ["Ta", "1b", 0.5, 0.5, 0.5], ["Te", "4e", 0.2409, 0.2409, 0.2409]], "relaxed_in": "r²SCAN+rVV10", "starting_structure": "a calculated one from the Materials Project"}, "values": {"host_band_gap_eV": 1.86, "stable_charges": [1, 0, -1], "transition_levels": [{"charges": "+1/0", "above_valence_band_eV": 0.74, "below_conduction_band_eV": 1.12}, {"charges": "0/-1", "above_valence_band_eV": 1.57, "below_conduction_band_eV": 0.29}]}, "ground_state": {"method": "r²SCAN+rVV10", "program": "our DFT code", "energy_above_hull_meV_per_atom": 0, "magnetic_order": "none"}, "notes_on_the_results": {"notes": ["VASP then ran DD-RSH-CAM on five of the defect's structures and on the perfect cell, with the atoms held. Those are the states that were stable in r²SCAN or might become so, with any other spin that lay lowest in PBEsol but that neither of the two could hold, and the hybrid hasn't tested any other charge. The valence-band top is the perfect cell's highest level, moved by r²SCAN's step from its k-point to the true top, and the gap of 1.9 eV is DD-RSH-CAM's by our DFT code. These values leave out spin–orbit coupling, which narrows the ground state's gap by 0.09 eV. DD-RSH-CAM's share of exact exchange falls from 100% at short range to 11% at long range, which is the inverse of the crystal's electronic permittivity, and is half way between at 0.4 Å. Where a band edge is made of d levels whose shell isn't full, DD-RSH-CAM's gap can be far too wide: by 1 to 3 eV in the monoxides from MnO to NiO (Liu et al., 2020, J. Phys.: Condens. Matter 32, 015502). In our tests it is 0.7 eV too wide in TiO₂, whose shell is empty, and in LiCoO₂, whose cobalt has no moment, it is 6.5 eV where HSE06 gives 4.2. In our tests DD-RSH-CAM gives Cu₂O its measured gap, but makes those of CuCl, CuBr and CuI 0.5 to 0.8 eV too wide.", "As the Fermi level rises through the gap, the defect's charge goes from +1 to 0, then −1. (+1/0) lies 0.74 eV above the valence-band top and 1.12 eV below the conduction-band bottom. (0/−1) lies 1.57 eV above the valence-band top and 0.29 eV below the conduction-band bottom.", "Counting from the valence-band top, the study from r²SCAN+rVV10's energies, in HSE06's gap of 1.7 eV, has (+2/+1) at 0.09 eV; (+1/0) at 0.79 eV; (0/−1) at 1.40 eV. That puts (+2/+1) 1.63 eV, (+1/0) 0.93 eV and (0/−1) 0.32 eV below HSE06's conduction-band bottom.", "At a charge of +1, with one unpaired electron and 76% of the atoms' spin on three Ta, it has 4 Te at 2.70 Å and 2 Ta at 2.95 Å, where Cu had 4 Te at 2.59 Å and 2 Ta at 2.95 Å. At a charge of 0, it has 4 Te at 2.69 Å and 2 Ta at 2.98 Å, where Cu had 4 Te at 2.59 Å and 2 Ta at 2.95 Å. At a charge of −1, with one unpaired electron and 59% of the atoms' spin on one Ta, it has 4 Te at 2.69 Å and 2 Ta at 2.99 Å, where Cu had 4 Te at 2.59 Å and 2 Ta at 2.95 Å.", "In r²SCAN another spin lay about as low at a charge of 0. The hybrid may not have been run with that spin, so such a charge may be more stable than it seems here."]}, "run_times": {"this_property": ["Our DFT code, r²SCAN DFPT permittivity and Born charges with their ground state (8 atoms, 5×5×5 k-mesh, further k-points of its own for the field's response): 28 s on 4 vCPUs (AMD EPYC).", "Our DFT code, RPA@r²SCAN dielectric matrix at one q-point with its ground state (8 atoms, 4 k-points, 858 empty bands, 150 eV screening cutoff): 11 s on 16 vCPUs (AMD EPYC).", "Our DFT code, DD-RSH-CAM single point (8 atoms, 5×5×5 k-mesh): 49 s on 16 vCPUs (AMD EPYC).", "Our DFT code, DD-RSH-CAM's screened stand-in single point with band energies (8 atoms, 5×5×5 k-mesh, bands at 6 k-points): 3.0 min on 16 vCPUs (AMD EPYC).", "Our DFT code, r²SCAN single point, 2 runs (8 atoms): 6 s (54 k-points) and 14 s (256 k-points) on 4 vCPUs.", "Our DFT code, r²SCAN single point with band energies, 3 runs (8 atoms): from 7 s (5×5×5 k-mesh, bands at 4 k-points) to 19 s (54 k-points, bands at 29 k-points) on 4 vCPUs, summing to 38 s.", "Our DFT code, HSE06 single point with band energies (8 atoms, 5×5×5 k-mesh, bands at 6 k-points): 1.9 min on 16 vCPUs (Intel Xeon).", "Our DFT code, r²SCAN DFPT Γ-point phonons, permittivity and Born charges with their ground state (8 atoms, 5×5×5 k-mesh, further k-points of its own for the field's response): 22 s on 16 vCPUs (AMD EPYC).", "pydefect, finite-size charge corrections, 27 runs: 2 to 3 s each on 4 vCPUs, summing to 58 s.", "Its runs, timed or not, include those on the perfect crystal, and the semilocal search for the defect's structures."]}}